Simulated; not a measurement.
{"formula": "EuAuIn2", "space_group": "Cmcm", "property": "orbital make-up of the electronic states", "method": {"name": "r²SCAN, with Löwdin's projections of the states", "program": "our DFT code", "known_error": "In our tests on 61 crystals, our DFT code and VASP agreed within 0.05 eV on a centre and 1 point on a share nine times in ten, but another choice of orbitals often changes a share by 10 to 60% of itself, and typically moves a centre by 0.1 eV, or by 0.3 for an early metal's d and 0.7 for a metal's p."}, "notes": ["Our DFT code projects the states on free atoms' orbitals, made orthogonal by Löwdin's method, and our own script averages over energy, so counts and shares are approximate.", "A shell's centre is the mean energy of the middle 80% of its filled states, over all its element's atoms, and its marks are the means around their 10% and 90% points. Its count includes its share of the bonds, so a formally empty shell has one too.", "Energies are from the Fermi level, and states are counted down to −12 eV, or −17 for Eu 5d, In 5s and In 5p. A shell may have gaps between its marks, so its centre is a mean and needn't be a level. Weight in a distant band can pull a mark far out, and the centre too.", "Densities of states are of both spins, and are converged to about 5%, except beside narrow peaks and in dips. Those at the Fermi level are averaged over about 0.1 eV, so beside a steep edge they take in its tail.", "The rest of the states lies in shells that aren't named, such as most elements' outer s, or in no orbital, as between the atoms. Most metals' empty p shells aren't projected on, so their neighbours' counts and shares take in part of that weight.", "The d shell of Eu is wide enough to take in part of the neighbours' states, so its weight in the filled states and at the Fermi level can be too high.", "These states are calculated without spin–orbit coupling, which would split Au 5d, Eu 4f and In 5p.", "The remaining notes are on the crystal's structure and ground state.", "r²SCAN puts Eu's filled 4f levels too high, which narrows the gap of a compound of divalent Eu or closes it, and its volume can be 5% too small.", "r²SCAN can choose the wrong magnetic order in a metal."], "caution": "The crystal's structure or ground state is in some doubt; see the notes after the results.", "structure": {"cell": {"a": 4.683, "b": 11.093, "c": 7.542}, "sites": [["Eu", "4c", 0, 0.077, 0.25], ["Au", "4c", 0, 0.7903, 0.25], ["In", "8f", 0, 0.3647, 0.0516]], "relaxed_in": "r²SCAN", "starting_structure": "a measured one from the Crystallography Open Database"}, "values": {"filled_shells": {"Eu 5d": {"electrons_per_atom": 1.7, "centre_eV": -2.97, "lower_mark_eV": -7.0, "upper_mark_eV": -0.3}, "Eu 4f": {"electrons_per_atom": 6.9, "centre_eV": -0.32, "lower_mark_eV": -0.4, "upper_mark_eV": -0.2}, "Au 5d": {"electrons_per_atom": 9.5, "centre_eV": -4.99, "lower_mark_eV": -5.8, "upper_mark_eV": -4.0}, "In 5s": {"electrons_per_atom": 1.1, "centre_eV": -5.74, "lower_mark_eV": -8.3, "upper_mark_eV": -1.8}, "In 5p": {"electrons_per_atom": 2.1, "centre_eV": -2.79, "lower_mark_eV": -6.6, "upper_mark_eV": -0.5}}, "states_at_the_fermi_level_per_eV_per_atom": 0.47, "mean_states_per_eV_per_atom_in_ranges_from_the_fermi_level": {"−1.5 to 0 eV": 1.61, "−0.3 to 0 eV": 2.64, "0 to 0.3 eV": 0.35, "0 to 1.5 eV": 0.38}, "shares_at_the_fermi_level_percent": {"In 5p": 32, "Eu 4f": 31, "Eu 5d": 24, "In 5s": 5, "Au 5d": 3, "the rest": 6}, "states_at_the_fermi_level_per_eV_per_atom_of_its_element": {"Eu 5d": 0.46, "Eu 4f": 0.58, "Au 5d": 0.054, "In 5s": 0.043, "In 5p": 0.3}}, "ground_state": {"method": "r²SCAN", "program": "our DFT code", "energy_above_hull_meV_per_atom": 0, "magnetic_order": "ferromagnetic", "kind_of_order_is_decided_in_this_method": false}, "notes_on_the_results": {"notes": ["Within 1.5 eV of the Fermi level the density of states, per eV and atom and averaged over about 0.1 eV, is highest (7.55) at −0.30 eV. It stays above half of that from −0.42 to −0.23 eV. Within 1.5 eV of the Fermi level it is lowest (0.33) at +0.30 eV.", "The remaining notes are on the crystal's structure and ground state.", "The magnetic order is undecided, since the lowest states are too close to rank with confidence.", "Spin–orbit coupling takes the ground state's density of states at the Fermi level from 0.47 to 0.79 per eV per atom. So large a change may come from a sharp peak, and is then unreliable."]}, "run_times": {"this_property": ["Our DFT code, r²SCAN single point with density of states (8 atoms, 320 k-points, 2,025-point k-mesh for the density of states, spin-polarised): 87 s on 16 vCPUs (AMD EPYC)."]}}